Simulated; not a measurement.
{"formula": "BaIn2As2", "space_group": "P2/m", "property": "relaxed structure and formation energy", "method": {"name": "r²SCAN+rVV10", "program": "dft", "known_error": "On compounds with a large volume per atom in our tests, it missed measured formation enthalpies by 0.06 eV per atom and volumes by 1.7% on average. Its competing phases and elements may have used any of our builds. Put on one zero, their energies agreed within 0.13 meV per atom in nine of ten, but about one magnetic run in fifty ended in another state."}, "notes": ["A learned potential took the relaxation's first steps, and DFT finished it. No distortion of lower symmetry was looked for, except any that an order of spins or orbitals brings, so the crystal may be unstable against one.", "The hull is built from a list of measured and predicted phases of these elements, in the same method. Most of those were relaxed by a learned potential and then loosely by DFT, which in a few left the potential's cell as it was.", "A label such as Ba1 counts that element's sites, in the structure's order.", "The formation energy is relative to bcc Ba, fcc In and grey As."], "caution": "Some of these results are doubtful; see the notes after them.", "structure": {"cell": {"a": 10.304, "b": 4.31, "c": 13.369, "beta": 95.61}, "sites": [["Ba", "1a", 0, 0, 0], ["Ba", "1g", 0.5, 0, 0.5], ["Ba", "2n", 0.1855, 0.5, 0.2859], ["In", "2m", 0.1157, 0, 0.569], ["In", "2m", 0.3936, 0, 0.0582], ["In", "2n", 0.2023, 0.5, 0.833], ["In", "2n", 0.4125, 0.5, 0.7231], ["As", "2m", 0.0558, 0, 0.7639], ["As", "2m", 0.4274, 0, 0.2611], ["As", "2n", 0.2333, 0.5, 0.0347], ["As", "2n", 0.2702, 0.5, 0.5376]], "relaxed_in": "r²SCAN+rVV10", "before_relaxation": {"source": "a calculated one from the Open Quantum Materials Database", "space_group": "P2/m", "cell": {"a": 10.393, "b": 4.364, "c": 13.507, "beta": 95.69}, "sites": [["Ba", "1a", 0, 0, 0], ["Ba", "1g", 0.5, 0, 0.5], ["Ba", "2n", 0.1857, 0.5, 0.2855], ["In", "2m", 0.1162, 0, 0.569], ["In", "2m", 0.3934, 0, 0.0581], ["In", "2n", 0.2015, 0.5, 0.8328], ["In", "2n", 0.4123, 0.5, 0.7223], ["As", "2m", 0.0544, 0, 0.7636], ["As", "2m", 0.4268, 0, 0.2609], ["As", "2n", 0.2332, 0.5, 0.0349], ["As", "2n", 0.2701, 0.5, 0.5363]]}}, "values": {"formation_energy_eV_per_atom": -0.809, "energy_above_hull_meV_per_atom": 0, "cohesive_energy_eV_per_atom": 3.54, "band_gap_eV": 0.47, "gap_is_direct": true, "least_direct_gap_eV": 0.47, "density_g_per_cm3": 5.81, "volume_Å3_per_atom": 29.54, "magnetic_order": "none", "dimensions_of_bonding": 3, "is_polar": false, "nearest_neighbours_Å": {"In–As": 2.68, "Ba–As": 3.21}, "neighbours": {"Ba1 and Ba2": "6 As at 3.21 to 3.28 Å [BaAs₆ octahedron, angles 82 to 98°]", "Ba3": "6 As at 3.31 to 3.44 Å [BaAs₆ octahedron, angles 74 to 108°]", "In1, In3 and In4": "3 As at 2.68 to 2.76 Å and 1 In at 2.73 to 2.87 Å [InAs₃, with angles of 104, 105 and 110°]", "In2": "3 As (1 at 2.70 and 2 at 2.71 Å) and 1 In at 2.81 Å [InAs₃, with angles of 98 and 105°]", "As1 and As4": "3 In at 2.74 to 2.76 Å and 3 Ba at 3.26 to 3.39 Å", "As2 and As3": "3 In at 2.68 to 2.71 Å and 3 Ba at 3.21 to 3.44 Å"}, "shortest_distances_of_other_pairs_Å": {"Ba–In": 3.86}, "lowest_mixture_of_other_formulas": [{"formula": "Ba2In5As5", "space_group": "Pnma", "share_of_atoms": 0.8, "formation_energy_eV_per_atom": -0.736, "structure_is_from": "the Materials Project"}, {"formula": "BaInAs", "space_group": "Pnma", "share_of_atoms": 0.2, "formation_energy_eV_per_atom": -1.016, "structure_is_from": "OQMD"}], "energy_above_that_mixture_meV_per_atom": -17}, "notes_on_the_results": {"notes": ["With a gap as narrow as this crystal's, r²SCAN+rVV10 can put the wrong valley lowest, as it does in Ge.", "Through their 6 As, Ba1 and Ba2 each share edges with 6 Ba and 6 In, and corners with 6 In. Through its 6 As, Ba3 shares edges with 6 Ba and 4 In, and corners with 10 In. Through its 3 As, In1 shares an edge with 1 Ba, and corners with 7 Ba and 6 In (In–As–In 97 to 104°). Through their 3 As, In2 to In4 each share edges with 3 Ba, and corners with 3 Ba and 6 In (In–As–In 96 to 105°).", "Another structure of this formula, one built by analogy with a form of BaIn₂P₂, in space group P2_1/m, lies 4 meV per atom above the crystal, which counts as a tie, and has nearly the same volume.", "No moments survive from a start with parallel spins.", "The band gap is direct, at the zone-boundary point k = (0.5, 0, −0.5). Here k is in the reciprocal axes of the conventional cell.", "In r²SCAN+rVV10, a gap as narrow as this crystal's is often half the real one, or less."]}, "run_times": {"relaxation_and_ground_state": ["r²SCAN+rVV10 single point, 2 runs (20 atoms): 12 s (18 k-points, spin-polarised) and 13 s (72 k-points) on 16 vCPUs (AMD EPYC).", "r²SCAN+rVV10 relaxation (20 atoms, 36 k-points, 5 steps): 22 s on 16 vCPUs (AMD EPYC).", "r²SCAN+rVV10 single point with band energies, 2 runs (20 atoms, 48 k-points): 13 s (bands at 17 k-points) and 38 s (bands at 83 k-points) on 16 vCPUs.", "Together these used 26 vCPU-minutes."]}}